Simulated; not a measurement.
{"material": "amorphous SiO₂/largely crystalline HfO₂ with an oxide layer of 75% Lu and 25% Rb", "family": "dipole layers between amorphous silica and largely crystalline hafnia", "design": {"dopant": "Rb", "codopant": "Lu", "share": 75}, "added_cations_1e14_per_cm2": {"Lu": 5.44, "Rb": 1.81}, "method": "Learned potentials made this structure. NEP89 quenched the two films, and PET-MAD relaxed them, and then, with every mass set to 25 u, melted the middle of the stack at 5000 K, held it at 3200 K for 4.5 ps, cooled it to 1400 K in 9 ps and then to 100 K, and relaxed it. r²SCAN at 500 eV (PAW, Γ point, dipole correction) then relaxed it for up to 12 steps, towards 0.12 eV/Å. Atoms tagged 0 stayed where the potentials put them, and those tagged 2 moved as one body. The undoped stacks' and crystalline oxides' values were calculated beforehand in the DFT code, with the same PAW files. A threshold shift is the vacuum step of a blank, which is the same stack with a layer of HfO₂, less this stack's.", "check_against_measurements": "This method missed its check: for six elements, differences between mean shifts were 0.32 V off, where 0.25 was allowed and predicting no change gives 0.44. That supports a large change's direction, and not its size. The other quantities are unchecked. No measured shift was compared for Lu. No measured shift was compared for Rb.", "limits": "There is no silicon channel, gate metal or fixed charge, and the layer was put at the interface by hand. The potentials have no explicit long-range electrostatics. PET-MAD's energies favour large dipoles more than r²SCAN's do, so it probably exaggerates differences between layers. The slab's free faces can set its gap. The melt's height is fixed by an assumed volume for each oxide, which the added thickness mostly repeats.", "note": "This is one small glass. Its step scatters from glass to glass by 0.6 to 1.2 V, depending on the layer, so only the mean of many is a prediction. A state's shares are as the DFT code divides it among the atoms, and another division would give other shares.", "zero_of_the_shifts": "The blank only adds HfO₂ to HfO₂, which should shift nothing, yet its vacuum step lies 0.26 ± 0.05 V from that of the stack with no layer, for an unknown cause. So the zero of these shifts is unsure by about that much, and those from the blank were mostly more negative than the measured ones.", "threshold_shift_of_all_cells_V": {"mean": -0.663, "standard_error": 0.092, "cells": 127, "mean_from_the_stack_with_no_layer": -0.401}, "r2SCAN": {"vacuum_step_hafnia_less_silica_eV": -2.15, "slab_gap_eV": 3.086, "highest_filled_state_shares": {"O": 0.93, "Si": 0.05, "Hf": 0.01, "Lu": 0.01, "Rb": 0.0}, "lowest_empty_state_shares": {"O": 0.4, "Si": 0.0, "Hf": 0.6, "Lu": 0.0, "Rb": 0.0}, "threshold_shift_V": 0.523, "largest_force_left_eV_per_angstrom": 0.054, "dopants": {"Lu": {"effective_coordination_number": 5.46, "oxygen_bond_angstrom": 2.205, "share_of_its_oxygens_on_Si": 0.6, "share_of_its_oxygens_on_Hf": 0.52}, "Rb": {"effective_coordination_number": 5.73, "oxygen_bond_angstrom": 3.008, "share_of_its_oxygens_on_Si": 0.69, "share_of_its_oxygens_on_Hf": 0.38}}, "Si_O_Si_bridges": 40, "oxygens_on_one_Si": 16, "O_O_bonds": 0}, "structure_from_the_learned_potentials": {"cell_angstrom": [10.5, 10.5, 29.0], "elements": "O O O Si O Si Si Si O O O O O O Si O Si Si O O O O O O Si O Si O O Si Si Si O Si O O O Si Si O O O O O O O O Si O O O Si O Si O O O O O O Si O Si O Si O Si O Si O Si O O O O O O O Hf O O O O O O Hf Hf Hf O Hf O Hf O O Hf O O O O O O O O O O Hf O O Hf O O O O Hf O Hf Hf O O O O Hf O Hf O O Hf O O O Hf Hf O O Hf Hf Hf Hf O Hf Hf O O Hf O Lu O Lu Lu O O O O Lu O Rb O O Rb O Lu Lu", "tags": "101000111111111001111000110001010101111100111011101011100000001001110000112112112122122211111222121211211222112211112222212112211111212222212221111111111111111111", "positions_angstrom": [[5.492, 7.89, 11.662], [4.009, 0.845, 5.762], [1.373, 2.952, 12.114], [4.506, 9.771, 5.877], [3.148, 3.468, 6.229], [2.521, 4.906, 6.826], [3.298, 5.057, 9.784], [9.082, 2.974, 9.285], [8.149, 5.357, 12.314], [1.876, 5.525, 10.475], [8.833, 5.909, 14.866], [6.413, 9.748, 15.26], [3.983, 6.497, 10.329], [8.35, 8.404, 16.539], [2.648, 2.091, 16.201], [4.399, 2.02, 8.122], [7.486, 9.611, 6.068], [4.444, 2.168, 9.79], [3.513, 1.775, 13.195], [3.212, 1.377, 10.554], [5.388, 10.419, 12.428], [7.993, 0.663, 5.927], [10.472, 0.589, 6.312], [8.596, 8.468, 5.654], [7.161, 4.44, 11.4], [7.52, 7.335, 10.416], [9.773, 7.464, 6.21], [3.448, 8.718, 5.166], [9.188, 4.302, 8.339], [2.459, 1.672, 11.971], [3.411, 1.947, 6.825], [8.467, 8.274, 11.289], [0.634, 7.739, 5.321], [0.082, 1.954, 11.698], [2.069, 1.305, 7.483], [8.275, 0.568, 16.762], [2.525, 7.627, 12.286], [5.968, 9.448, 11.348], [2.395, 7.079, 10.819], [7.993, 3.411, 10.431], [2.666, 6.396, 6.118], [0.243, 10.16, 8.707], [9.811, 8.486, 10.457], [3.97, 3.702, 10.219], [9.202, 1.769, 12.473], [9.349, 5.873, 6.137], [5.635, 9.772, 9.814], [7.319, 9.678, 16.543], [1.665, 7.999, 9.67], [8.902, 1.745, 8.205], [5.848, 1.836, 10.435], [9.834, 4.478, 6.851], [6.138, 5.299, 10.51], [8.043, 6.433, 13.547], [10.332, 2.451, 10.154], [1.863, 9.152, 7.006], [10.144, 7.732, 7.787], [6.03, 9.548, 5.296], [9.42, 3.087, 6.046], [0.948, 4.583, 7.0], [9.185, 1.55, 6.605], [3.348, 5.159, 8.183], [5.874, 6.872, 10.324], [7.209, 9.273, 7.631], [2.166, 7.961, 5.892], [2.476, 1.894, 17.829], [0.224, 8.562, 9.116], [8.717, 7.756, 12.828], [1.078, 0.036, 7.367], [4.611, 9.432, 7.475], [5.838, 8.989, 8.429], [5.655, 7.423, 8.818], [8.11, 1.116, 19.588], [3.739, 6.429, 15.842], [1.629, 4.329, 23.782], [5.674, 0.772, 20.177], [8.312, 6.301, 18.165], [4.068, 0.82, 23.832], [9.628, 0.699, 18.387], [8.087, 4.188, 19.708], [1.664, 2.582, 21.825], [6.559, 6.618, 14.258], [1.628, 0.829, 23.778], [6.88, 7.823, 23.783], [0.392, 0.801, 20.128], [5.505, 4.323, 22.309], [0.257, 4.325, 22.306], [8.174, 6.072, 23.406], [0.463, 4.298, 20.156], [6.714, 2.606, 19.753], [8.803, 9.144, 19.087], [1.713, 5.927, 19.622], [5.816, 2.402, 18.001], [4.07, 4.322, 23.833], [5.505, 0.821, 22.31], [9.318, 0.825, 23.834], [5.863, 4.306, 15.727], [1.666, 9.573, 21.824], [6.271, 9.778, 17.858], [9.321, 4.324, 23.832], [3.017, 6.626, 18.248], [0.863, 7.837, 20.011], [9.637, 2.576, 22.016], [10.422, 2.577, 18.261], [3.474, 8.891, 14.956], [8.172, 9.572, 23.408], [9.642, 9.577, 22.019], [4.389, 2.572, 22.019], [7.024, 9.654, 19.74], [2.83, 4.235, 19.02], [6.915, 6.074, 21.823], [9.64, 6.074, 22.013], [1.438, 1.576, 15.373], [7.247, 5.698, 16.184], [5.806, 5.814, 17.832], [9.52, 4.41, 18.385], [8.171, 2.574, 23.409], [4.39, 9.571, 22.016], [6.916, 9.568, 21.825], [6.88, 4.326, 23.779], [1.63, 7.822, 23.776], [3.988, 5.052, 17.258], [1.666, 6.07, 21.82], [9.898, 7.876, 17.786], [0.302, 5.953, 18.168], [4.39, 6.071, 22.016], [0.254, 0.827, 22.309], [2.935, 0.893, 20.001], [6.123, 7.818, 20.108], [5.625, 4.359, 20.203], [1.756, 9.749, 19.664], [1.717, 2.548, 19.577], [9.322, 7.822, 23.829], [0.473, 9.745, 18.038], [0.257, 7.823, 22.304], [5.508, 7.821, 22.309], [2.921, 6.071, 23.405], [2.92, 2.573, 23.407], [4.07, 7.821, 23.833], [6.78, 5.944, 19.602], [2.922, 9.57, 23.407], [6.914, 2.572, 21.826], [6.877, 0.822, 23.779], [2.781, 8.061, 16.634], [6.336, 3.589, 12.477], [6.904, 2.384, 16.163], [1.127, 0.642, 11.9], [7.025, 1.573, 12.226], [4.268, 7.132, 13.645], [8.295, 3.992, 16.788], [0.862, 7.828, 16.377], [7.612, 9.677, 11.503], [3.162, 9.353, 18.216], [4.668, 0.141, 14.414], [4.102, 1.255, 16.131], [1.085, 4.973, 13.97], [3.153, 3.668, 15.983], [3.84, 5.228, 13.258], [0.192, 9.891, 14.263], [6.228, 1.804, 14.285], [4.691, 3.542, 13.926], [4.335, 0.71, 18.298]]}, "structure_after_r2SCAN": {"cell_angstrom": [10.5, 10.5, 29.0], "elements": "O O O Si O Si Si Si O O O O O O Si O Si Si O O O O O O Si O Si O O Si Si Si O Si O O O Si Si O O O O O O O O Si O O O Si O Si O O O O O O Si O Si O Si O Si O Si O Si O O O O O O O Hf O O O O O O Hf Hf Hf O Hf O Hf O O Hf O O O O O O O O O O Hf O O Hf O O O O Hf O Hf Hf O O O O Hf O Hf O O Hf O O O Hf Hf O O Hf Hf Hf Hf O Hf Hf O O Hf O Lu O Lu Lu O O O O Lu O Rb O O Rb O Lu Lu", "tags": "101000111111111001111000110001010101111100111011101011100000001001110000112112112122122211111222121211211222112211112222212112211111212222212221111111111111111111", "positions_angstrom": [[5.535, 7.865, 11.633], [4.009, 0.845, 5.762], [1.398, 2.884, 12.062], [4.506, 9.771, 5.877], [3.148, 3.468, 6.229], [2.521, 4.906, 6.826], [3.292, 5.037, 9.783], [9.098, 2.969, 9.266], [8.228, 5.336, 12.227], [1.868, 5.524, 10.451], [8.88, 5.873, 14.782], [6.42, 9.579, 15.017], [3.994, 6.475, 10.318], [8.356, 8.302, 16.342], [2.567, 1.964, 15.987], [4.399, 2.02, 8.122], [7.486, 9.611, 6.068], [4.45, 2.159, 9.765], [3.49, 1.663, 13.126], [3.236, 1.319, 10.49], [5.428, 10.425, 12.32], [7.993, 0.663, 5.927], [10.472, 0.589, 6.312], [8.596, 8.468, 5.654], [7.197, 4.416, 11.364], [7.552, 7.304, 10.371], [9.773, 7.464, 6.21], [3.448, 8.718, 5.166], [9.188, 4.302, 8.339], [2.457, 1.596, 11.888], [3.411, 1.947, 6.825], [8.506, 8.24, 11.235], [0.634, 7.739, 5.321], [0.103, 1.907, 11.63], [2.069, 1.305, 7.483], [8.258, 0.464, 16.516], [2.524, 7.609, 12.241], [6.02, 9.413, 11.301], [2.41, 7.073, 10.765], [8.01, 3.368, 10.416], [2.666, 6.396, 6.118], [0.243, 10.16, 8.707], [9.87, 8.441, 10.444], [3.943, 3.675, 10.223], [9.232, 1.712, 12.414], [9.349, 5.873, 6.137], [5.651, 9.781, 9.796], [7.319, 9.568, 16.303], [1.711, 7.999, 9.612], [8.902, 1.745, 8.205], [5.869, 1.867, 10.382], [9.834, 4.478, 6.851], [6.162, 5.271, 10.482], [8.097, 6.394, 13.465], [10.365, 2.456, 10.109], [1.863, 9.152, 7.006], [10.144, 7.732, 7.787], [6.03, 9.548, 5.296], [9.42, 3.087, 6.046], [0.948, 4.583, 7.0], [9.185, 1.55, 6.605], [3.348, 5.159, 8.183], [5.906, 6.844, 10.296], [7.209, 9.273, 7.631], [2.166, 7.961, 5.892], [2.403, 1.747, 17.617], [0.257, 8.559, 9.09], [8.75, 7.734, 12.779], [1.078, 0.036, 7.367], [4.611, 9.432, 7.475], [5.838, 8.989, 8.429], [5.655, 7.423, 8.818], [8.085, 1.02, 19.309], [3.727, 6.283, 15.643], [1.634, 4.219, 23.539], [5.664, 0.661, 19.944], [8.327, 6.209, 17.982], [4.073, 0.71, 23.589], [9.623, 0.594, 18.129], [8.078, 4.065, 19.47], [1.669, 2.472, 21.583], [6.59, 6.521, 14.141], [1.633, 0.719, 23.536], [6.886, 7.713, 23.54], [0.365, 0.689, 19.891], [5.51, 4.213, 22.066], [0.262, 4.216, 22.064], [8.179, 5.962, 23.164], [0.457, 4.192, 19.928], [6.698, 2.501, 19.514], [8.81, 9.056, 18.868], [1.723, 5.809, 19.368], [5.773, 2.305, 17.782], [4.076, 4.212, 23.59], [5.51, 0.711, 22.067], [9.323, 0.715, 23.592], [5.8, 4.229, 15.612], [1.671, 9.464, 21.582], [6.268, 9.672, 17.618], [9.326, 4.214, 23.589], [3.059, 6.496, 18.055], [0.848, 7.724, 19.765], [9.642, 2.467, 21.774], [10.387, 2.475, 18.036], [3.505, 8.767, 14.812], [8.177, 9.462, 23.165], [9.647, 9.467, 21.776], [4.394, 2.462, 21.776], [7.025, 9.553, 19.491], [2.819, 4.101, 18.78], [6.92, 5.964, 21.58], [9.645, 5.964, 21.77], [1.318, 1.5, 15.188], [7.236, 5.623, 16.029], [5.808, 5.76, 17.64], [9.523, 4.306, 18.158], [8.176, 2.464, 23.167], [4.395, 9.461, 21.774], [6.922, 9.458, 21.583], [6.885, 4.216, 23.536], [1.635, 7.713, 23.533], [4.02, 4.899, 17.03], [1.671, 5.961, 21.577], [9.912, 7.764, 17.565], [0.319, 5.83, 17.924], [4.396, 5.962, 21.774], [0.259, 0.717, 22.066], [2.916, 0.783, 19.788], [6.126, 7.719, 19.89], [5.618, 4.259, 19.969], [1.735, 9.644, 19.422], [1.691, 2.438, 19.34], [9.327, 7.712, 23.586], [0.468, 9.645, 17.79], [0.262, 7.713, 22.061], [5.514, 7.711, 22.067], [2.926, 5.961, 23.162], [2.925, 2.463, 23.165], [4.075, 7.711, 23.59], [6.789, 5.845, 19.38], [2.927, 9.46, 23.164], [6.919, 2.462, 21.584], [6.882, 0.712, 23.536], [2.799, 7.925, 16.456], [6.401, 3.583, 12.471], [6.939, 2.311, 15.992], [1.128, 0.579, 11.776], [7.058, 1.549, 12.14], [4.278, 7.019, 13.515], [8.299, 3.914, 16.572], [0.886, 7.713, 16.18], [7.659, 9.645, 11.446], [3.161, 9.222, 18.029], [4.658, 0.024, 14.266], [4.004, 1.106, 15.949], [1.049, 4.976, 13.776], [3.125, 3.527, 15.78], [3.84, 5.132, 13.06], [0.259, 9.724, 14.039], [6.203, 1.72, 14.177], [4.651, 3.453, 13.798], [4.303, 0.593, 18.076]]}, "run_times": ["melt and quench of 2 cells with the learned potential PET-MAD, 64 runs (162 atoms): 2,003 to 5,338 s each on 4 vCPUs (AMD EPYC, Intel Xeon).", "r²SCAN relaxation, 128 runs (162 atoms): 145 to 901 s each on 16 vCPUs (AMD EPYC, Intel Xeon).", "HSE06 single point, 4 runs (162 atoms): 586 to 920 s each on 16 vCPUs (AMD EPYC, Intel Xeon)."]}